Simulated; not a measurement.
{"formula": "KHIBr", "space_group": "Pm", "property": "orbital make-up of the electronic states", "method": {"name": "r²SCAN+rVV10, with Löwdin's projections of the states", "program": "our DFT code", "known_error": "In our tests on 61 crystals, our DFT code and VASP agreed within 0.05 eV on a centre and 1 point on a share nine times in ten, but another choice of orbitals often changes a share by 10 to 60% of itself, and typically moves a centre by 0.1 eV, or by 0.3 for an early metal's d and 0.7 for a metal's p."}, "notes": ["Our DFT code projects the states on free atoms' orbitals, made orthogonal by Löwdin's method, and our own script averages over energy, so counts and shares are approximate.", "A shell's centre is the mean energy of the middle 80% of its filled states, over all its element's atoms, and its marks are the means around their 10% and 90% points. Its count includes its share of the bonds, so a formally empty shell has one too.", "Energies are from the valence-band top, and states are counted down to −12 eV, or −17 for K 3p, I 5p and Br 4p. A shell may have gaps between its marks, so its centre is a mean and needn't be a level. Weight in a distant band can pull a mark far out, and the centre too.", "The shares of the highest filled and the lowest empty state are means over any states that are degenerate with them. Those within 0.3 eV can differ, since a flatter band nearby can outweigh that state.", "These states are calculated without spin–orbit coupling, which would split Br 4p and I 5p.", "The remaining notes are on the crystal's structure and ground state.", "The gap of a halide in r²SCAN+rVV10 is typically 25 to 35% too narrow, by our tests.", "With spin–orbit coupling a gap in r²SCAN+rVV10 is usually too narrow, so it needn't be nearer the real one than the gap without."], "caution": "Some of these results are doubtful; see the notes after them.", "values": {"filled_shells": {"K 3p": {"electrons_per_atom": 6.0, "centre_eV": -12.56, "lower_mark_eV": -12.6, "upper_mark_eV": -12.5}, "H 1s": {"electrons_per_atom": 0.6, "centre_eV": -5.11, "lower_mark_eV": -6.9, "upper_mark_eV": -4.2}, "I 5p": {"electrons_per_atom": 5.6, "centre_eV": -0.6, "lower_mark_eV": -1.4, "upper_mark_eV": -0.2}, "Br 4p": {"electrons_per_atom": 5.4, "centre_eV": -2.17, "lower_mark_eV": -5.1, "upper_mark_eV": -1.1}}, "shares_within_0.3_eV_of_the_valence_band_top_percent": {"I 5p": 91, "Br 4p": 8, "the rest": 1}, "shares_within_0.3_eV_of_the_conduction_band_bottom_percent": {"H 1s": 15, "Br 4p": 6, "I 5p": 2, "the rest": 77}, "shares_of_the_highest_filled_state_percent": {"I 5p": 82, "Br 4p": 18}, "shares_of_the_lowest_empty_state_percent": {"H 1s": 12, "Br 4p": 4, "the rest": 84}}, "structure": {"cell": {"a": 4.746, "b": 4.624, "c": 6.78, "beta": 100.58}, "sites": [["K", "1a", 0, 0, 0], ["H", "1b", 0.1522, 0.5, 0.5383], ["I", "1b", 0.4515, 0.5, 0.8335], ["Br", "1b", 0.925, 0.5, 0.3499]], "relaxed_in": "r²SCAN+rVV10", "starting_structure": "a calculated one from the Alexandria database"}, "ground_state": {"method": "r²SCAN+rVV10", "program": "our DFT code", "energy_above_hull_meV_per_atom": 65, "magnetic_order": "none"}, "notes_on_the_results": {"notes": ["The highest energy at which K 3p holds most of the states is −12.51 eV, and the next band begins 1.50 eV above that.", "The rest of the states lies in shells that aren't named, such as most elements' outer s, or in no orbital, as between the atoms. At the conduction-band bottom it is so large that the named shells are a poor description. Most metals' empty p shells aren't projected on, so their neighbours' counts and shares take in part of that weight."]}, "run_times": {"this_property": ["Our DFT code, r²SCAN+rVV10 single point with density of states (4 atoms, 144 k-points, 1,296-point k-mesh for the density of states): 17 s on 16 vCPUs (Intel Xeon)."]}}